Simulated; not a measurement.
{"material": "amorphous SiO₂/largely crystalline HfO₂ with an oxide layer of 50% Ce and 50% In", "family": "dipole layers between amorphous silica and largely crystalline hafnia", "design": {"dopant": "Ce", "codopant": "In", "share": 50}, "added_cations_1e14_per_cm2": {"Ce": 3.63, "In": 3.63}, "method": "Learned potentials made this structure. NEP89 quenched the two films, and PET-MAD relaxed them, and then, with every mass set to 25 u, melted the middle of the stack at 5000 K, held it at 3200 K for 4.5 ps, cooled it to 1400 K in 9 ps and then to 100 K, and relaxed it. r²SCAN at 500 eV (PAW, Γ point, dipole correction) then relaxed it for up to 12 steps, towards 0.12 eV/Å. Atoms tagged 0 stayed where the potentials put them, and those tagged 2 moved as one body. The undoped stacks' and crystalline oxides' values were calculated beforehand in the DFT code, with the same PAW files. A threshold shift is the vacuum step of a blank, which is the same stack with a layer of HfO₂, less this stack's.", "check_against_measurements": "This method missed its check: for six elements, differences between mean shifts were 0.32 V off, where 0.25 was allowed and predicting no change gives 0.44. That supports a large change's direction, and not its size. The other quantities are unchecked. No measured shift was compared for Ce. No measured shift was compared for In.", "limits": "There is no silicon channel, gate metal or fixed charge, and the layer was put at the interface by hand. The potentials have no explicit long-range electrostatics. PET-MAD's energies favour large dipoles more than r²SCAN's do, so it probably exaggerates differences between layers. The slab's free faces can set its gap. The melt's height is fixed by an assumed volume for each oxide, which the added thickness mostly repeats.", "note": "This is one small glass. Its step scatters from glass to glass by 0.6 to 1.2 V, depending on the layer, so only the mean of many is a prediction. A state's shares are as the DFT code divides it among the atoms, and another division would give other shares.", "zero_of_the_shifts": "The blank only adds HfO₂ to HfO₂, which should shift nothing, yet its vacuum step lies 0.26 ± 0.05 V from that of the stack with no layer, for an unknown cause. So the zero of these shifts is unsure by about that much, and those from the blank were mostly more negative than the measured ones.", "threshold_shift_of_all_cells_V": {"mean": -0.339, "standard_error": 0.061, "cells": 121, "mean_from_the_stack_with_no_layer": -0.083}, "r2SCAN": {"vacuum_step_hafnia_less_silica_eV": -1.477, "slab_gap_eV": 1.146, "highest_filled_state_shares": {"Si": 0.0, "O": 0.93, "Hf": 0.05, "Ce": 0.01, "In": 0.01}, "lowest_empty_state_shares": {"Si": 0.0, "O": 0.04, "Hf": 0.0, "Ce": 0.96, "In": 0.0}, "threshold_shift_V": -0.44, "largest_force_left_eV_per_angstrom": 0.091, "dopants": {"Ce": {"effective_coordination_number": 5.22, "oxygen_bond_angstrom": 2.235, "share_of_its_oxygens_on_Si": 0.5, "share_of_its_oxygens_on_Hf": 0.33}, "In": {"effective_coordination_number": 4.83, "oxygen_bond_angstrom": 2.112, "share_of_its_oxygens_on_Si": 0.35, "share_of_its_oxygens_on_Hf": 0.55}}, "Si_O_Si_bridges": 42, "oxygens_on_one_Si": 12, "O_O_bonds": 0}, "structure_from_the_learned_potentials": {"cell_angstrom": [10.5, 10.5, 29.0], "elements": "Si Si O O Si O Si O O O O O Si O O O Si O O O O Si O O Si O O O O O Si O O O O O O Si O O Si O O O Si O O O O O O Si O Si O O O Si O Si Si O Si Si Si Si Si O Si O Si O O O O Hf O Hf O O Hf O O Hf Hf Hf O Hf Hf O Hf O O O O O O O O Hf Hf O O O Hf Hf O Hf O O O O O Hf O O Hf Hf O O O Hf O O O O O Hf O O O Hf Hf O O O O Hf Hf Hf O O O O O Ce O Ce O O O O O O Ce O O O In Ce In In In O O O", "tags": "1110110010101001010011110011100110001110111001110010000001111010000001102221222211111211211112222121222122122211211222111121112111222122112121211111111111111111111111", "positions_angstrom": [[9.639, 7.535, 13.708], [0.051, 4.98, 11.031], [9.513, 7.886, 9.818], [8.092, 8.083, 7.653], [0.158, 2.563, 8.976], [8.792, 8.059, 12.44], [3.524, 4.917, 7.678], [3.116, 3.634, 6.734], [2.984, 8.541, 12.169], [4.098, 6.416, 5.187], [1.22, 6.011, 10.568], [0.769, 2.7, 5.758], [1.588, 8.872, 12.796], [2.774, 8.664, 6.157], [2.64, 6.227, 7.32], [7.633, 1.744, 9.682], [5.498, 5.743, 5.819], [0.113, 3.824, 9.939], [1.29, 6.825, 5.231], [4.812, 10.078, 5.751], [4.731, 9.519, 10.458], [2.825, 5.7, 10.402], [8.934, 5.38, 11.156], [2.751, 0.739, 10.444], [6.309, 0.128, 5.945], [5.06, 5.32, 7.325], [5.29, 7.447, 12.262], [3.663, 7.064, 10.179], [3.186, 4.648, 9.217], [6.863, 2.955, 7.388], [2.055, 2.389, 6.714], [5.102, 1.515, 9.219], [0.74, 9.852, 11.754], [10.346, 6.828, 7.572], [1.585, 2.335, 8.272], [8.13, 5.674, 8.666], [1.296, 1.728, 12.473], [7.719, 1.062, 11.202], [7.862, 4.052, 15.553], [6.619, 6.899, 5.763], [1.262, 0.81, 11.119], [0.139, 1.262, 9.989], [7.222, 7.346, 10.476], [3.594, 10.123, 8.186], [2.75, 7.057, 5.926], [0.32, 4.427, 12.528], [3.307, 4.911, 11.741], [8.008, 9.97, 10.901], [6.418, 1.572, 5.186], [9.166, 7.465, 5.331], [8.807, 1.769, 12.21], [3.431, 10.082, 6.579], [10.021, 4.987, 5.82], [7.791, 7.989, 6.046], [2.642, 0.963, 6.216], [6.151, 4.342, 5.212], [6.517, 0.387, 7.53], [4.272, 8.158, 11.257], [0.706, 7.551, 13.205], [4.083, 0.267, 9.598], [5.926, 2.208, 13.308], [9.66, 3.036, 7.741], [7.542, 5.751, 10.225], [9.029, 7.041, 8.492], [10.364, 6.546, 5.961], [6.956, 3.012, 5.755], [6.589, 1.735, 8.415], [8.534, 3.008, 5.359], [9.867, 3.431, 6.166], [8.698, 0.354, 15.836], [8.386, 8.401, 10.915], [7.341, 9.453, 5.492], [5.983, 7.432, 23.808], [8.375, 9.181, 21.801], [3.175, 0.432, 23.756], [5.537, 3.934, 18.591], [5.654, 2.182, 21.997], [9.792, 0.428, 22.286], [5.982, 0.432, 23.808], [3.126, 9.183, 21.799], [0.339, 7.476, 18.578], [6.724, 9.458, 17.991], [9.384, 6.155, 17.919], [2.808, 2.386, 19.756], [7.932, 2.179, 16.185], [7.127, 9.181, 23.386], [1.517, 9.144, 18.161], [8.223, 2.211, 19.68], [4.541, 7.432, 22.282], [4.379, 0.379, 16.488], [2.984, 9.031, 19.678], [9.396, 9.124, 18.082], [6.936, 0.586, 19.848], [5.654, 5.681, 21.996], [3.125, 2.183, 21.799], [0.733, 0.429, 23.812], [3.125, 5.685, 21.799], [4.109, 0.341, 20.025], [8.423, 3.933, 23.76], [8.304, 5.603, 19.661], [1.879, 5.679, 23.386], [5.982, 3.933, 23.81], [0.404, 9.18, 21.998], [4.143, 5.158, 14.267], [7.128, 5.681, 23.387], [1.878, 2.18, 23.386], [6.696, 1.733, 14.656], [7.128, 2.181, 23.387], [0.733, 3.93, 23.814], [3.174, 3.932, 23.755], [7.054, 7.497, 19.705], [4.301, 7.386, 20.098], [8.375, 2.183, 21.802], [5.695, 7.431, 18.269], [1.715, 6.173, 17.873], [3.175, 7.432, 23.758], [9.791, 7.43, 22.287], [4.542, 3.933, 22.282], [4.279, 8.945, 18.165], [6.656, 2.254, 17.799], [1.83, 4.175, 15.144], [2.848, 5.706, 19.609], [0.403, 5.68, 22.0], [0.971, 0.545, 16.262], [6.3, 4.906, 10.663], [9.557, 7.359, 20.178], [0.402, 2.18, 22.002], [5.231, 0.488, 18.227], [4.31, 4.094, 20.191], [9.276, 1.971, 17.919], [0.735, 7.43, 23.811], [1.88, 9.178, 23.386], [9.791, 3.929, 22.287], [9.437, 3.956, 20.142], [8.424, 7.432, 23.761], [8.424, 0.43, 23.759], [9.689, 2.471, 14.791], [8.029, 9.374, 19.705], [4.542, 0.433, 22.284], [0.114, 0.398, 18.077], [5.653, 9.183, 21.996], [6.752, 7.424, 16.37], [8.375, 5.684, 21.801], [9.504, 0.394, 20.091], [1.732, 9.807, 14.119], [2.535, 3.506, 13.37], [1.549, 0.988, 19.253], [8.793, 3.831, 13.37], [2.969, 7.804, 15.725], [6.862, 5.464, 18.085], [6.565, 3.74, 13.045], [4.343, 5.652, 18.019], [1.725, 7.407, 20.088], [4.325, 2.33, 13.411], [2.982, 5.841, 15.93], [6.309, 1.26, 12.017], [9.516, 8.648, 14.883], [6.965, 3.827, 19.962], [5.285, 5.404, 12.459], [10.329, 0.541, 14.263], [8.003, 9.041, 16.322], [8.145, 5.879, 16.281], [2.726, 9.807, 16.073], [9.077, 6.13, 14.305], [1.799, 4.026, 19.631], [4.175, 2.39, 18.292]]}, "structure_after_r2SCAN": {"cell_angstrom": [10.5, 10.5, 29.0], "elements": "Si Si O O Si O Si O O O O O Si O O O Si O O O O Si O O Si O O O O O Si O O O O O O Si O O Si O O O Si O O O O O O Si O Si O O O Si O Si Si O Si Si Si Si Si O Si O Si O O O O Hf O Hf O O Hf O O Hf Hf Hf O Hf Hf O Hf O O O O O O O O Hf Hf O O O Hf Hf O Hf O O O O O Hf O O Hf Hf O O O Hf O O O O O Hf O O O Hf Hf O O O O Hf Hf Hf O O O O O Ce O Ce O O O O O O Ce O O O In Ce In In In O O O", "tags": "1110110010101001010011110011100110001110111001110010000001111010000001102221222211111211211112222121222122122211211222111121112111222122112121211111111111111111111111", "positions_angstrom": [[9.604, 7.607, 13.634], [0.027, 4.996, 10.974], [9.517, 7.888, 9.81], [8.092, 8.083, 7.653], [0.149, 2.551, 8.952], [8.768, 8.211, 12.398], [3.524, 4.917, 7.678], [3.116, 3.634, 6.734], [2.98, 8.557, 12.195], [4.098, 6.416, 5.187], [1.152, 6.046, 10.47], [0.769, 2.7, 5.758], [1.545, 8.892, 12.719], [2.774, 8.664, 6.157], [2.64, 6.227, 7.32], [7.651, 1.791, 9.657], [5.498, 5.743, 5.819], [0.104, 3.785, 9.953], [1.29, 6.825, 5.231], [4.812, 10.078, 5.751], [4.712, 9.531, 10.464], [2.764, 5.741, 10.357], [8.903, 5.393, 11.114], [2.742, 0.766, 10.411], [6.309, 0.128, 5.945], [5.06, 5.32, 7.325], [5.263, 7.426, 12.222], [3.596, 7.11, 10.156], [3.171, 4.66, 9.216], [6.863, 2.955, 7.388], [2.055, 2.389, 6.714], [5.108, 1.517, 9.222], [0.734, 9.821, 11.618], [10.346, 6.828, 7.572], [1.585, 2.335, 8.272], [8.13, 5.674, 8.666], [1.206, 1.717, 12.385], [7.708, 1.052, 11.137], [7.632, 4.204, 15.297], [6.619, 6.899, 5.763], [1.24, 0.792, 11.033], [0.104, 1.226, 9.922], [7.206, 7.37, 10.458], [3.594, 10.123, 8.186], [2.75, 7.057, 5.926], [0.29, 4.466, 12.476], [3.195, 4.972, 11.717], [7.989, 9.99, 10.76], [6.418, 1.572, 5.186], [9.166, 7.465, 5.331], [8.786, 1.718, 12.18], [3.431, 10.082, 6.579], [10.021, 4.987, 5.82], [7.791, 7.989, 6.046], [2.642, 0.963, 6.216], [6.151, 4.342, 5.212], [6.517, 0.387, 7.53], [4.243, 8.17, 11.245], [0.67, 7.564, 13.134], [4.083, 0.273, 9.588], [5.843, 2.166, 13.165], [9.66, 3.036, 7.741], [7.498, 5.776, 10.189], [9.029, 7.041, 8.492], [10.364, 6.546, 5.961], [6.956, 3.012, 5.755], [6.589, 1.735, 8.415], [8.534, 3.008, 5.359], [9.867, 3.431, 6.166], [8.642, 0.516, 15.625], [8.37, 8.435, 10.852], [7.341, 9.453, 5.492], [5.746, 7.703, 23.486], [8.139, 9.452, 21.478], [2.939, 0.702, 23.433], [5.329, 4.184, 18.297], [5.417, 2.453, 21.675], [9.555, 0.699, 21.964], [5.746, 0.704, 23.486], [2.889, 9.454, 21.476], [0.114, 7.716, 18.255], [6.527, 9.716, 17.658], [9.172, 6.379, 17.617], [2.599, 2.624, 19.433], [7.811, 2.35, 15.969], [6.89, 9.452, 23.063], [1.322, 9.355, 17.768], [8.001, 2.466, 19.375], [4.304, 7.703, 21.959], [4.189, 0.673, 16.196], [2.74, 9.33, 19.372], [9.207, 9.369, 17.808], [6.736, 0.825, 19.56], [5.417, 5.952, 21.674], [2.888, 2.454, 21.477], [0.497, 0.7, 23.489], [2.888, 5.956, 21.477], [3.922, 0.619, 19.733], [8.187, 4.204, 23.438], [8.078, 5.861, 19.358], [1.642, 5.95, 23.064], [5.746, 4.204, 23.488], [0.167, 9.452, 21.676], [4.083, 5.071, 14.193], [6.891, 5.952, 23.064], [1.642, 2.451, 23.064], [6.545, 1.719, 14.551], [6.891, 2.452, 23.064], [0.496, 4.201, 23.492], [2.937, 4.203, 23.432], [6.811, 7.763, 19.368], [4.06, 7.666, 19.768], [8.138, 2.454, 21.48], [5.45, 7.7, 17.948], [1.515, 6.431, 17.558], [2.938, 7.703, 23.435], [9.554, 7.7, 21.964], [4.305, 4.204, 21.96], [4.063, 9.254, 17.882], [6.501, 2.5, 17.553], [1.697, 4.3, 15.021], [2.622, 5.964, 19.301], [0.166, 5.951, 21.677], [0.853, 0.837, 15.984], [6.248, 4.937, 10.606], [9.322, 7.616, 19.858], [0.166, 2.451, 21.679], [5.039, 0.764, 17.928], [4.079, 4.349, 19.875], [9.123, 2.218, 17.645], [0.498, 7.701, 23.489], [1.643, 9.45, 23.063], [9.554, 4.2, 21.965], [9.209, 4.221, 19.817], [8.187, 7.703, 23.439], [8.187, 0.701, 23.437], [9.56, 2.66, 14.628], [7.817, 9.621, 19.398], [4.306, 0.704, 21.961], [-0.074, 0.626, 17.774], [5.416, 9.454, 21.673], [6.543, 7.633, 16.055], [8.138, 5.955, 21.479], [9.304, 0.656, 19.773], [1.588, 9.86, 14.016], [2.484, 3.498, 13.335], [1.405, 1.118, 18.974], [8.695, 3.961, 13.212], [3.1, 7.984, 15.501], [6.646, 5.708, 17.785], [6.489, 3.679, 12.876], [4.133, 5.906, 17.73], [1.489, 7.686, 19.764], [4.242, 2.283, 13.18], [2.815, 6.023, 15.697], [6.288, 1.189, 11.928], [9.484, 8.666, 14.85], [6.733, 4.085, 19.676], [5.195, 5.377, 12.394], [10.235, 0.694, 14.054], [7.812, 9.234, 16.029], [7.903, 6.06, 16.013], [2.612, 9.942, 15.91], [8.996, 6.188, 14.128], [1.592, 4.261, 19.27], [3.981, 2.648, 17.984]]}, "run_times": ["melt and quench of 2 cells with the learned potential PET-MAD, 64 runs (166 atoms): 2,064 to 6,425 s each on 4 vCPUs (AMD EPYC, Intel Xeon).", "r²SCAN relaxation, 127 runs (166 atoms): 439 to 4,465 s each on 16 vCPUs (AMD EPYC, Intel Xeon).", "HSE06 single point, 4 runs (166 atoms): 802 to 1,595 s each on 16 vCPUs (AMD EPYC, Intel Xeon).", "r²SCAN relaxation, with no result as it passed its time limit: 21,604 s on 16 vCPUs (AMD EPYC)."]}